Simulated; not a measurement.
{"series": "cyclo[CH2CH2CH2CH2CH2CH2CHCH]* → cyclo[CH2CH2CH2CHCH2CH2CHCH]* + H*, on the clean faces of conductors", "what_changes": "the face", "about": "These values are gathered from the members' own records, and the series may have further members that aren't given here. A pair of members is compared in the methods that have both. The methods disagree on it if two put it in opposite orders, each by more than any stated margin, and it's otherwise too close to tell if one is within that margin. Signs are counted likewise. A percentage is null where the mean size is within the margin. Agreement between methods doesn't show that they're right.", "quantities": [{"quantity": "the reaction's energy, in eV", "methods_and_checks": ["Plane-wave PAW DFT. rev-vdW-DF2 made the structures and vibrations, from starts that learned potentials proposed, and r²SCAN+rVV10, optB88-vdW and RPBE are single points on those structures. optB88-vdW is close kin to rev-vdW-DF2, so their agreement shows little, and RPBE has no dispersion, so it binds large fragments too weakly. A star marks what is adsorbed. Each fragment is alone in its cell on a clean face, where a film that grows is crowded and rough. Energies are electronic, with no zero-point energy unless they say so. Against 9 binding energies of H, O and small molecules on Ru, Rh and Ir, derived from measurements, the mean absolute error was 0.33 eV (29% of the mean size) in rev-vdW-DF2, 0.49 (43%) in r²SCAN+rVV10, 0.33 (29%) in optB88-vdW and 0.29 (25%) in RPBE. In rev-vdW-DF2, all of them were too strong. RPBE's error is mostly that of NH₃ and two alkanes, which it binds too weakly or not at all. In rev-vdW-DF2, 7 differences between them of over 0.2 eV (0.61 on average) were 25% off, and 100% had the right sign. So rev-vdW-DF2 missed our pass mark (0.2 eV and 25%, with differences under 50% off and 85% right in sign). Trends between faces are barely tested. No measured case had a halogen, a precursor or a large ligand, or was on Mo or a compound."], "members": [{"member": "Cu(111)", "rev-vdW-DF2": 1.14, "r²SCAN+rVV10": 1.02, "optB88-vdW": 1.16, "RPBE": 1.6}, {"member": "Ir(100)", "rev-vdW-DF2": -0.2, "r²SCAN+rVV10": -0.37, "optB88-vdW": -0.1, "RPBE": 0.45}, {"member": "Ir(111)", "rev-vdW-DF2": -0.03, "r²SCAN+rVV10": -0.16, "optB88-vdW": 0.1, "RPBE": 0.8}, {"member": "Ir(211)", "rev-vdW-DF2": -0.34, "r²SCAN+rVV10": -0.49, "optB88-vdW": -0.26, "RPBE": 0.26}, {"member": "IrAl(110)", "rev-vdW-DF2": 0.41, "r²SCAN+rVV10": 0.36, "optB88-vdW": 0.51, "RPBE": 0.93}, {"member": "IrSi(011)", "rev-vdW-DF2": -0.25, "r²SCAN+rVV10": -0.46, "optB88-vdW": -0.14, "RPBE": 0.22}, {"member": "Pt(111)", "rev-vdW-DF2": 0.01, "r²SCAN+rVV10": -0.18, "optB88-vdW": 0.13, "RPBE": 0.73}, {"member": "PtSi(011)", "rev-vdW-DF2": -0.22, "r²SCAN+rVV10": -0.4, "optB88-vdW": -0.17, "RPBE": 0.37}, {"member": "Rh(100)", "rev-vdW-DF2": 0.1, "r²SCAN+rVV10": -0.04, "optB88-vdW": 0.18, "RPBE": 0.81}, {"member": "Rh(111)", "rev-vdW-DF2": 0.22, "r²SCAN+rVV10": 0.12, "optB88-vdW": 0.36, "RPBE": 1.04}, {"member": "Rh(211)", "rev-vdW-DF2": 0.03, "r²SCAN+rVV10": -0.1, "optB88-vdW": 0.19, "RPBE": 0.77}, {"member": "Ru(0001)", "rev-vdW-DF2": -0.06, "r²SCAN+rVV10": -0.19, "optB88-vdW": 0.12, "RPBE": 0.66}, {"member": "η₂-CuAl(001)", "rev-vdW-DF2": 0.46, "r²SCAN+rVV10": 0.55, "optB88-vdW": 0.36, "RPBE": 0.85}, {"member": "θ-CuAl₂(001)", "rev-vdW-DF2": 0.52, "r²SCAN+rVV10": 0.73, "optB88-vdW": 0.46, "RPBE": 0.84}, {"member": "θ-CuAl₂(101)", "rev-vdW-DF2": 0.25, "r²SCAN+rVV10": 0.09, "optB88-vdW": 0.24, "RPBE": 0.49}], "agreement": {"margin": 0.05, "all methods but RPBE": {"on_each_member's_sign": {"agree": 10, "disagree": 4, "too_close_to_tell": 1}, "on_each_pair's_order": {"agree": 90, "disagree": 1, "too_close_to_tell": 14}}, "all methods": {"on_each_member's_sign": {"agree": 6, "disagree": 8, "too_close_to_tell": 1}, "on_each_pair's_order": {"agree": 76, "disagree": 10, "too_close_to_tell": 19}}, "r²SCAN+rVV10 against rev-vdW-DF2": {"on_each_member's_sign": {"agree": 11, "disagree": 0, "too_close_to_tell": 4}, "on_each_pair's_order": {"agree": 95, "disagree": 0, "too_close_to_tell": 10}, "mean_difference": -0.104, "mean_absolute_difference_as_percent_of_the_mean_size": 50.9, "mean_absolute_difference_in_changes_between_members_as_percent_of_their_mean_size": 25.6}, "optB88-vdW against rev-vdW-DF2": {"on_each_member's_sign": {"agree": 11, "disagree": 1, "too_close_to_tell": 3}, "on_each_pair's_order": {"agree": 91, "disagree": 0, "too_close_to_tell": 14}, "mean_difference": 0.0733, "mean_absolute_difference_as_percent_of_the_mean_size": 34.0, "mean_absolute_difference_in_changes_between_members_as_percent_of_their_mean_size": 21.3}, "RPBE against rev-vdW-DF2": {"on_each_member's_sign": {"agree": 7, "disagree": 5, "too_close_to_tell": 3}, "on_each_pair's_order": {"agree": 78, "disagree": 9, "too_close_to_tell": 18}, "mean_difference": 0.585, "mean_absolute_difference_as_percent_of_the_mean_size": 207.1, "mean_absolute_difference_in_changes_between_members_as_percent_of_their_mean_size": 49.7}}}, {"quantity": "the barrier, as the rise from the reactants to the highest of them, the top and the products, in eV", "methods_and_checks": ["Plane-wave PAW DFT. rev-vdW-DF2 made the structures and vibrations, from starts that learned potentials proposed, and r²SCAN+rVV10, optB88-vdW and RPBE are single points on those structures. optB88-vdW is close kin to rev-vdW-DF2, so their agreement shows little, and RPBE has no dispersion, so it binds large fragments too weakly. A star marks what is adsorbed. Each fragment is alone in its cell on a clean face, where a film that grows is crowded and rough. Energies are electronic, with no zero-point energy unless they say so. Against 15 barriers of small molecules on Ru, Rh, Ir and NiAl, derived from measurements (three are those of functionals that match molecular beams, one of them RPBE), the mean absolute error was 0.41 eV (46% of the mean size) in rev-vdW-DF2, 0.50 (55%) in r²SCAN+rVV10, 0.35 (39%) in optB88-vdW and 0.16 (18%) in RPBE. On average rev-vdW-DF2 put the 7 from the gas 0.56 eV (77%) too low, the 5 splittings on the surface 0.29 eV (31%) too low and the 3 recombinations 0.28 eV (22%) too high. In rev-vdW-DF2, 29 differences between them of over 0.2 eV (0.87 on average) were 58% off, and 86% had the right sign. So rev-vdW-DF2 missed our pass mark (0.2 eV and 25%, with differences under 50% off and 85% right in sign). RPBE met it. Trends between faces are barely tested. No measured case had a halogen, a precursor or a large ligand, or was on Mo or a silicide."], "members": [{"member": "Cu(111)", "rev-vdW-DF2": 1.6, "r²SCAN+rVV10": 1.62, "optB88-vdW": 1.62, "RPBE": 1.93}, {"member": "Ir(100)", "rev-vdW-DF2": 0.62, "r²SCAN+rVV10": 0.53, "optB88-vdW": 0.73, "RPBE": 1.21}, {"member": "Ir(111)", "rev-vdW-DF2": 0.84, "r²SCAN+rVV10": 0.8, "optB88-vdW": 0.99, "RPBE": 1.59}, {"member": "Ir(211)", "rev-vdW-DF2": 0.61, "r²SCAN+rVV10": 0.54, "optB88-vdW": 0.71, "RPBE": 1.13}, {"member": "IrAl(110)", "rev-vdW-DF2": 1.23, "r²SCAN+rVV10": 1.18, "optB88-vdW": 1.35, "RPBE": 1.69}, {"member": "IrSi(011)", "rev-vdW-DF2": 1.85, "r²SCAN+rVV10": 1.79, "optB88-vdW": 1.88, "RPBE": 2.2}, {"member": "Pt(111)", "rev-vdW-DF2": 0.95, "r²SCAN+rVV10": 0.86, "optB88-vdW": 1.06, "RPBE": 1.6}, {"member": "PtSi(011)", "rev-vdW-DF2": 1.46, "r²SCAN+rVV10": 1.35, "optB88-vdW": 1.46, "RPBE": 1.94}, {"member": "Rh(100)", "rev-vdW-DF2": 0.66, "r²SCAN+rVV10": 0.6, "optB88-vdW": 0.77, "RPBE": 1.32}, {"member": "Rh(111)", "rev-vdW-DF2": 0.84, "r²SCAN+rVV10": 0.8, "optB88-vdW": 0.95, "RPBE": 1.46}, {"member": "Rh(211)", "rev-vdW-DF2": 0.6, "r²SCAN+rVV10": 0.57, "optB88-vdW": 0.71, "RPBE": 1.09}, {"member": "Ru(0001)", "rev-vdW-DF2": 0.77, "r²SCAN+rVV10": 0.72, "optB88-vdW": 0.89, "RPBE": 1.44}, {"member": "η₂-CuAl(001)", "rev-vdW-DF2": 2.07, "r²SCAN+rVV10": 2.11, "optB88-vdW": 2.11, "RPBE": 2.38}, {"member": "θ-CuAl₂(001)", "rev-vdW-DF2": 1.88, "r²SCAN+rVV10": 1.94, "optB88-vdW": 1.94, "RPBE": 2.33}, {"member": "θ-CuAl₂(101)", "rev-vdW-DF2": 1.6, "r²SCAN+rVV10": 1.63, "optB88-vdW": 1.63, "RPBE": 1.9}], "agreement": {"margin": 0.05, "all methods but RPBE": {"on_each_member's_sign": {"agree": 15, "disagree": 0}, "on_each_pair's_order": {"agree": 96, "disagree": 0, "too_close_to_tell": 9}}, "all methods": {"on_each_member's_sign": {"agree": 15, "disagree": 0}, "on_each_pair's_order": {"agree": 91, "disagree": 0, "too_close_to_tell": 14}}, "r²SCAN+rVV10 against rev-vdW-DF2": {"on_each_member's_sign": {"agree": 15, "disagree": 0}, "on_each_pair's_order": {"agree": 96, "disagree": 0, "too_close_to_tell": 9}, "mean_difference": -0.036, "mean_absolute_difference_as_percent_of_the_mean_size": 4.8, "mean_absolute_difference_in_changes_between_members_as_percent_of_their_mean_size": 9.6}, "optB88-vdW against rev-vdW-DF2": {"on_each_member's_sign": {"agree": 15, "disagree": 0}, "on_each_pair's_order": {"agree": 97, "disagree": 0, "too_close_to_tell": 8}, "mean_difference": 0.0813, "mean_absolute_difference_as_percent_of_the_mean_size": 6.9, "mean_absolute_difference_in_changes_between_members_as_percent_of_their_mean_size": 8.6}, "RPBE against rev-vdW-DF2": {"on_each_member's_sign": {"agree": 15, "disagree": 0}, "on_each_pair's_order": {"agree": 92, "disagree": 0, "too_close_to_tell": 13}, "mean_difference": 0.509, "mean_absolute_difference_as_percent_of_the_mean_size": 43.4, "mean_absolute_difference_in_changes_between_members_as_percent_of_their_mean_size": 28.1}}}]}